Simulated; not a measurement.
{"formula": "Bi", "space_group": "R-3m", "property": "dilute substitutional solute", "of": {"solute": "Ge"}, "method": {"name": "r²SCAN+rVV10 supercell, relaxed in a fixed cell and corrected for its strain", "program": "dft", "known_error": "In pure non-magnetic metals, plain r²SCAN missed 22 measured heats of solution by 0.13 eV on average and up to 0.5, 32 changes of volume by 0.6 Å³ and up to 3.8, with transition metals' the worst, and 18 bindings with a vacancy by 0.07 eV and up to 0.2, and all three heats at saturation were 0.3 to 0.7 eV too high."}, "notes": ["One atom of Ge took the place of one of Bi in a supercell of 50 atoms that repeats every 12.0 Å, and the atoms were relaxed in the fixed cell.", "No site between the atoms was calculated. Each relaxation kept its starting symmetry, so a lower form with less would have been missed. Zero-point motion and the entropy of vibrations are left out.", "The values leave out spin–orbit coupling."], "structure": {"cell": {"a": 4.52, "c": 12.042}, "sites": [["Bi", "6c", 0, 0, 0.2336]], "relaxed_in": "r²SCAN+rVV10", "starting_structure": "a measured one from the Crystallography Open Database"}, "values": {"replaces": "Bi", "heat_of_solution_from_its_element_eV": 0.62, "heat_of_solution_at_saturation_eV": 0.62, "change_of_volume_Å3_per_solute_atom": -15.7}, "ground_state": {"method": "r²SCAN+rVV10", "program": "dft", "energy_above_hull_meV_per_atom": 0, "magnetic_order": "none"}, "notes_on_the_results": {"notes": ["Its heat of solution is 0.62 eV, counted from Ge (space group Fd-3m). None of the compounds of Ge that were calculated would form first, so the heat at saturation is the same. The higher that is, the less dissolves.", "Relaxing moves the nearest atoms: 6 Bi by 0.10 to 0.24 Å inwards. By the cell's stress and the host's bulk modulus, each atom of Ge would shrink the crystal by 15.7 Å³, or 44% of a mean atom's volume. For the fixed cell's strain, 0.01 eV has been taken off its energy there. No moment was put on the solute."]}, "run_times": {"this_property": ["Choice of a supercell: 4 s on 16 vCPUs (AMD EPYC).", "r²SCAN+rVV10 single point, 3 runs (2 atoms, 3,125 k-points): 7 to 12 s each on 4 vCPUs (AMD EPYC), summing to 29 s.", "r²SCAN+rVV10 single point (50 atoms, 5×5×5 k-mesh): 2.4 min on 16 vCPUs (AMD EPYC).", "r²SCAN+rVV10 relaxation in a fixed cell, 2 runs (50 atoms, 3×3×3 k-mesh): 81 s (6 steps) and 93 s (5 steps) on 16 vCPUs (AMD EPYC).", "Together these used 87 vCPU-minutes.", "Its runs, timed or not, include those on the perfect crystal, but not any shared ones behind its elements' energies and its competing phases."]}}